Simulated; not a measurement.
{"formula": "Zr2CuZn2", "space_group": "C2/m", "property": "relaxed structure and formation energy", "method": {"name": "r²SCAN", "program": "dft", "known_error": "On alloys and other crystals with few anions or none in our tests, it missed measured formation enthalpies by 0.05 eV per atom and volumes by 1.5% on average. Its competing phases and elements may have used any of our builds. Put on one zero, their energies agreed within 0.13 meV per atom in nine of ten, but about one magnetic run in fifty ended in another state."}, "notes": ["The hull is built from a list of measured and predicted phases of these elements, in the same method. Most of those were relaxed by a learned potential and then loosely by DFT, which in a few left the potential's cell as it was.", "In our tests the cohesive energies of 22 transition metals missed by 0.4 eV per atom on average, and a compound carries its elements' errors in proportion.", "The states at the Fermi level are averaged over about 0.1 eV.", "A label such as Zr1 counts that element's sites, in the structure's order.", "The formation energy is relative to ω-Zr (lower in r²SCAN than its usual form), fcc Cu and hcp Zn.", "Our list of phases has no other structure of this formula, so none was compared."], "caution": "Some of these results are doubtful; see the notes after them.", "structure": {"cell": {"a": 9.925, "b": 4.197, "c": 9.172, "beta": 114.89}, "sites": [["Zr", "4i", 0.015, 0, 0.3311], ["Zr", "4i", 0.1798, 0, 0.0925], ["Cu", "4i", 0.2696, 0, 0.6518], ["Zn", "4i", 0.3617, 0, 0.4292], ["Zn", "4i", 0.4817, 0, 0.1254]], "relaxed_in": "r²SCAN", "before_relaxation": {"source": "a calculated one from the Alexandria database", "space_group": "C2/m", "cell": {"a": 9.891, "b": 4.32, "c": 8.959, "beta": 112.61}, "sites": [["Zr", "4i", 0.0215, 0, 0.3334], ["Zr", "4i", 0.177, 0, 0.0867], ["Cu", "4i", 0.2665, 0, 0.6655], ["Zn", "4i", 0.3605, 0, 0.4273], ["Zn", "4i", 0.4805, 0, 0.1288]]}}, "values": {"formation_energy_eV_per_atom": -0.219, "energy_above_hull_meV_per_atom": 83, "cohesive_energy_eV_per_atom": 3.86, "band_gap_eV": 0.0, "states_at_fermi_level_per_eV_per_atom": 0.73, "unenhanced_sommerfeld_coefficient_mJ_per_K2_per_mol_of_atoms": 1.73, "density_g_per_cm3": 7.22, "volume_Å3_per_atom": 17.33, "magnetic_order": "ferromagnetic", "kind_of_order_is_decided_in_this_method": false, "net_moment_μB_per_formula_unit": 0.54, "dimensions_of_bonding": 3, "is_polar": false, "nearest_neighbours_Å": {"Cu–Zn": 2.42, "Zr–Zn": 2.75}, "neighbours": {"Zr1": "7 Zn at 2.75 to 3.17 Å, 4 Cu (1 at 2.89, 2 at 2.95 and 1 at 2.96 Å) and 5 Zr at 3.23 to 3.76 Å", "Zr2": "6 Zn (1 at 2.85, 3 at 2.88 and 2 at 2.98 Å), 2 Cu at 3.03 Å and 7 Zr at 3.24 to 3.76 Å", "Cu": "4 Zn (2 at 2.42, 1 at 2.45 and 1 at 2.56 Å) and 6 Zr at 2.89 to 3.03 Å", "Zn1": "3 Cu (2 at 2.42 and 1 at 2.56 Å), 1 Zn at 2.50 Å and 6 Zr at 2.85 to 3.17 Å", "Zn2": "1 Cu at 2.45 Å, 1 Zn at 2.47 Å and 7 Zr (2 at 2.75, 3 at 2.88 and 2 at 2.98 Å)"}, "shortest_distances_of_other_pairs_Å": {"Cu–Cu": 3.38}, "lowest_mixture_of_other_formulas": [{"formula": "Zr3Cu2Zn4", "space_group": "P-6", "share_of_atoms": 0.525, "formation_energy_eV_per_atom": -0.321, "structure_is_from": "our own calculations"}, {"formula": "ZrZn", "space_group": "Pm-3m", "share_of_atoms": 0.333, "formation_energy_eV_per_atom": -0.322, "structure_is_from": "the Materials Project"}, {"formula": "Zr7Cu10", "space_group": "Cmce", "share_of_atoms": 0.142, "formation_energy_eV_per_atom": -0.183, "structure_is_from": "the Materials Project"}], "energy_above_that_mixture_meV_per_atom": 83}, "notes_on_the_results": {"notes": ["DFT reaches this structure both by itself and after a learned potential has taken the relaxation's first steps. No distortion of lower symmetry was looked for, except any that an order of spins or orbitals brings, so the crystal may be unstable against one.", "The magnetic order is undecided, since the lowest states are too close to rank with confidence. DFT often gives a metal weak moments that the real one lacks, so this one's may not be real."]}, "run_times": {"relaxation_and_ground_state": ["The learned potential PET-MAD, first guess at the structure, which DFT may not use (10 atoms): 10 s on 4 vCPUs (AMD EPYC).", "r²SCAN single point, 3 runs (10 atoms): from 13 s (64 k-points, spin-polarised) to 18 s (240 k-points, light settings) on 4 vCPUs, summing to 47 s.", "r²SCAN single point, 16 runs (spin-polarised): from 7 s (10 atoms, 240 k-points, light settings) to 92 s (20 atoms, 120 k-points, light settings) on 16 vCPUs, summing to 8.5 min.", "r²SCAN relaxation, 3 runs (10 atoms): from 9 s (100 k-points, 5 steps) to 47 s (240 k-points, spin-polarised, 11 steps) on 16 vCPUs (AMD EPYC), summing to 69 s.", "r²SCAN single point with band energies (10 atoms, 576 k-points, bands at 377 k-points, spin-polarised): 53 s on 16 vCPUs (Intel Xeon).", "Together these used 2.9 vCPU-hours."]}}